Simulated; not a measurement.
{"formula": "Ir4Si5", "space_group": "P2_1/m", "property": "surface energy and work function", "of": {"face": "(0 0 1)", "terminations": ["half a plane of Si, with Si at 1.01 Å and 2 Ir at 1.58 Å beneath it as cut", "half a plane of Si, with Si at 0.77 Å and Ir at 1.13 Å beneath it as cut"]}, "method": {"name": "r²SCAN on a slab", "program": "dft", "known_error": "In our r²SCAN tests, work functions were 0.2 eV too low on average and up to 0.7 (37 faces of 16 crystals), and five elements' mean surface energies within 21% of measurement; compounds' are untested."}, "notes": ["The surface stress is rough: in our test on one face of a metal, it went from 0.8 to 1.9 N/m with the mesh and the thickness.", "The cut leaves half of one plane on each side, and a face that ends in a whole plane can have very different values.", "The cut breaks 23.4 Ir–Si (2.40 to 2.71 Å), 9.3 Si–Si (2.60 Å) and 4.7 Ir–Ir (2.97 Å) bonds per nm², for the two new faces together.", "The slab's two sides differ, so its energy and stress are their means, and any pair of numbers is in the order of the terminations.", "The slab is bare and stoichiometric. A learned potential (PET-OMat) chose its cut and starting positions, from which r²SCAN relaxed it, with its middle held. A reconstruction may have been missed, and no other thickness was tried.", "The values leave out spin–orbit coupling."], "caution": "The crystal's structure or ground state is in some doubt; see the notes after the results.", "values": {"mean_surface_energy_J_per_m2": 2.08, "work_function_eV": [4.82, 4.69], "mean_tensile_surface_stress_averaged_over_directions_N_per_m": 1.1, "outer_atoms_move_out_from_slab_middle_A": [{"Si": -0.27}, {"Si": -0.31}]}, "structure": {"cell": {"a": 5.912, "b": 3.622, "c": 12.376, "beta": 100.15}, "sites": [["Ir", "2e", 0.1043, 0.25, 0.2733], ["Ir", "2e", 0.2178, 0.25, 0.0489], ["Ir", "2e", 0.2948, 0.25, 0.7305], ["Ir", "2e", 0.2995, 0.25, 0.5008], ["Si", "2e", 0.0298, 0.25, 0.8583], ["Si", "2e", 0.4677, 0.25, 0.2246], ["Si", "2e", 0.4944, 0.25, 0.922], ["Si", "2e", 0.6438, 0.25, 0.6372], ["Si", "2e", 0.8917, 0.25, 0.4256]], "relaxed_in": "r²SCAN", "starting_structure": "a calculated one from the Materials Project", "slab": {"atoms": 36, "thickness_A": 12.2, "surface_cell": {"a": 5.91, "b": 7.24, "gamma": 90.0}}}, "ground_state": {"method": "r²SCAN", "program": "dft", "energy_above_hull_meV_per_atom": 0, "magnetic_order": "none"}, "notes_on_the_results": {"notes": ["Relaxing forms new Si–Si bonds of 2.42 Å in place of severed ones.", "Another cut of this face gives 1.98 J/m², as the mean of its two sides.", "The remaining notes are on the crystal's structure and ground state.", "Learned potentials relaxed some other structures of this formula and put them higher, and DFT didn't calculate them, so one may still be lower."]}, "run_times": {"this_property": ["The learned potential PET-OMat, first guess at the structure, which DFT may not use (18 atoms): 14 s on 4 vCPUs (AMD EPYC).", "The learned potential PET-OMat, screening and relaxations of candidate slabs, 3 runs (at most 112 atoms): from 66 s (1 face) to 7.0 min (14 faces) on 16 vCPUs (AMD EPYC), summing to 10 min.", "r²SCAN relaxation in a fixed cell, 4 runs (cell with vacuum): from 61 s (18 atoms, 70 k-points, 5 steps) to 10 min (72 atoms, 18 k-points, 6 steps) on 16 vCPUs (AMD EPYC), summing to 16 min.", "r²SCAN single point, 8 runs: from 18 s (18 atoms, 150 k-points, cell with vacuum) to 4.0 min (72 atoms, 40 k-points, cell with vacuum) on 16 vCPUs, summing to 9.1 min.", "Together these used 9.3 vCPU-hours.", "These runs were for 4 cuts of its faces together."]}}